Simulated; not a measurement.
{"formula": "HgZnO2", "space_group": "R-3m", "property": "Raman spectrum", "method": {"name": "harmonic modes at Γ, from force constants, Born charges and Raman tensors by perturbation theory in r²SCAN, with Placzek's formula for a powder's areas at 532 nm and 300 K, off resonance", "program": "The DFT code, with our own scripts for the modes, their symmetries and their areas", "known_error": "In our tests on 40 insulators, half of 110 measured Raman lines were met within 1.4%, and nine in ten within 7%; the line of largest area was the one that is measured strongest in 8 of 10 crystals (whose spectra we took from memory), and no efficiency was set against a measured one."}, "notes": ["Strongest means of largest area. Widths aren't calculated, and a narrow line may stand taller.", "Only a few kinds of bond are examined in naming a mode's motion, so it may also stretch others.", "Wavevectors q are in the reciprocal axes of the conventional cell.", "The values leave out spin–orbit coupling.", "The remaining notes are on the crystal's structure and ground state.", "The gap of an oxide of Zn, Cd, In or tetravalent Sn in r²SCAN is often half the real one."], "caution": "Some of these results are doubtful; see the notes after them.", "values": {"lines_allowed_by_symmetry": 2, "strongest_line_cm-1": 658, "strongest_line_percent_of_area": 86, "strongest_line_efficiency_1e-9_per_cm_per_sr": 7400, "total_efficiency_1e-9_per_cm_per_sr": 8500, "lines": [{"frequency_cm-1": 213, "symmetry": "Eg", "area_percent_of_strongest": 16, "kinetic_energy_and_motion": "O 100%; stretches Zn–O"}, {"frequency_cm-1": 658, "symmetry": "A1g", "area_percent_of_strongest": 100, "kinetic_energy_and_motion": "O 100%; stretches Hg–O and Zn–O"}], "optical_modes_by_where_symmetry_allows_them": {"Raman": "A1g + Eg", "infrared": "2A2u + 2Eu"}, "mean_electronic_permittivity": 6.13}, "structure": {"cell": {"a": 3.207, "c": 18.123}, "sites": [["Hg", "3a", 0, 0, 0], ["Zn", "3b", 0, 0, 0.5], ["O", "6c", 0, 0, 0.1095]], "relaxed_in": "r²SCAN", "starting_structure": "a calculated one from the Alexandria database"}, "ground_state": {"method": "r²SCAN", "program": "dft", "energy_above_hull_meV_per_atom": 58, "magnetic_order": "none"}, "notes_on_the_results": {"notes": ["In the vibration at 658 cm⁻¹, with the largest move of an atom taken as 0.1 Å, the first-order changes of length include +0.10 Å for Hg–O (1.98 Å long) and −0.05 Å for Zn–O (2.12 Å long).", "With a least direct gap of only 1.11 eV in r²SCAN, the Raman strengths are rough, and in our test a gap of 1.2 eV gave ZnO the wrong strongest line. They grow fast as a gap narrows, so any error in the gap shows in them, and a laser of 2.33 eV that is near the real gap, or above it, gives other strengths, by resonance.", "Its harmonic spectrum, by frozen waves, leaves it unsettled whether any mode is imaginary. The lowest came out at 4i cm⁻¹ at q = (0, 0, 3/2)."]}, "run_times": {"this_property": ["r²SCAN DFPT Γ-point phonons, permittivity and Born charges with their ground state (4 atoms, 400 k-points, further k-points of its own for the field's response): 67 s on 4 vCPUs (AMD EPYC).", "r²SCAN DFPT Raman tensors and χ⁽²⁾ with their ground state (4 atoms, 7×7×7 k-mesh, 15×15×15 k-mesh for the density and further k-points of its own for the field's response): 85 s on 16 vCPUs (AMD EPYC).", "Together these used 27 vCPU-minutes."]}}